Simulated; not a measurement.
{"what": "The least recoil energy that knocks F off a surface, as in sputtering and in the ion step of plasma atomic layer etching", "surface": "bare α-Al₂O₃(0001), then modified (added HF: 1 in the cell, or 0.7 per nm²)", "kick": "It's given to the F atom, along the outward normal.", "series": "Other records change the material, its ending, the modifier, its coverage, the kicked atoms or the angle.", "method": "Born–Oppenheimer molecular dynamics in plane-wave PAW DFT, with r²SCAN in VASP, a cutoff of 400 eV and no dipole correction. It has Γ alone, Gaussian smearing of 0.08 eV, whose free energy it follows, and the PAW files Al, F, H and O.", "search": "The kicked atoms are given one common velocity, and the rest start still, at 0 K. Velocity Verlet moves them on VASP's forces, with no thermostat and a time step that keeps each move under about 0.1 Å. As bonds stretch, the electrons are solved again from spin-polarised starts, and a lower state is taken. A trial near the threshold then goes back to about where that state became the lower. The energy that it still gains is added to the outward motion of the kicked atoms and their ligands. A trial ends once the leading atom has turned back, or has come clear, with whatever it carries, by 2.5 Å more than the covalent radii's sum and at least 4 Å, or by 0.8 Å less once it's over the whole slab and pulled by under 0.2 eV/Å. One that does neither in 1.6 ps or 700 steps, or that nears the slab's next image, counts as not leaving. One that is clear counts as leaving if it has energy to spare. That is its kinetic energy along the normal, less the binding that remains and the numerical drift of the total energy, of which a hot molecule, or one with atoms that weren't kicked, is charged only its rise's share. The binding comes from the slab and the fragment calculated apart, each neutral and as it stands. Kicks are tried until one that takes it off and one that doesn't lie within 6%. That assumes that a stronger kick never does less, which can fail where the atom runs into others or can take them with it. Where that seemed likely, a weaker kick was tried too.", "limits": "This is one site and one direction, and counts only the first flight. What leaves is taken to be neutral, and the electrons stay in their lowest state that was found. Their total spin is free to change, which a real flight may be too quick for, and would then cost more. There are no vibrations, which would spread the threshold, and no spin–orbit coupling, which would lower it for a heavy open-shell atom. It isn't the ion energy at which sputtering begins, since an ion passes on only part of its energy, and that has to be turned outwards.", "check_against_measurements": "Three thresholds in r²SCAN were checked against electron-beam damage. A threshold's largest part is the energy to free an atom, which was checked by 24 elements' cohesive energies, without zero-point or spin–orbit terms. In r²SCAN those are a mean of 0.36 eV (6%) off, and the differences between elements 0.51 eV (25%), of which 94% have the right sign. The three thresholds meet the marks that were set beforehand, and those differences miss theirs, of 20%. Neither check has a surface of this sort, so it's unchecked.", "slab": "Al₅₆FHO₈₄, over 137 Å². The slab was cut from the bulk crystal, with 4 Al–O₃–Al layers, of which the lowest is held. Its back is bare and relaxed. The modified layer is the lowest, in r²SCAN+rVV10 in our DFT code, of those that learned potentials proposed after 4,769 trial structures. A plasma leaves a layer that is less ordered, and often thicker. Its lattice is r²SCAN+rVV10's, from our DFT code. Its free atoms were relaxed in r²SCAN in VASP, to a largest force of 0.03 eV/Å.", "threshold_in_r²SCAN": {"eV": 8.06, "between_eV": [7.952, 8.389], "found": "where the spare energy vanishes, by interpolation", "the_F_leaves_just_above_it_as": "F", "ratio_to_the_frozen_removal_energy": 1.1}, "doubts": ["Some of these results are doubtful; see the notes after them."], "the_kicked_atoms": {"about": "In r²SCAN, before the kick. Bonds are judged by distance, up to 1.25 times the covalent radii's sum, but none is counted between a compound's cations, and only one for an H on a non-metal. Bader's charges scatter by about 0.1 e between like atoms.", "kicked_mass_Da": 19.0, "depth_of_the_F_under_the_highest_atom_Å": 0.0, "bonds_to_the_rest_Å": {"F–Al": [1.66]}, "Bader_charges_e": {"the_kicked_F": -0.86, "mean_of_the_atoms_that_hold_it": {"Al": 2.49}}, "the_slab's_gap_on_these_k_points_eV": 5.28}, "frozen_removal_energy": {"about": "The energy to take the kicked atoms far away with every atom frozen, theirs and the slab's, as single points on the r²SCAN structure. The slab and the free atoms are each neutral, and each the lowest that a few starting spins led to. The other methods start from r²SCAN's electronic states, and only rVV10 has long-range dispersion. Nothing relaxes, so it's more than a desorption energy.", "eV": {"r²SCAN": 7.31, "r²SCAN+rVV10": 7.33, "PBEsol": 7.55, "RPBE": 7.04, "HSE06": 7.14}, "the_methods": "agree that it costs energy", "spread_eV": 0.51, "spread_%_of_r²SCAN's": 7.0, "moments_in_r²SCAN_μB": {"free F": 1, "the slab that is left": 1.0}}, "trials_in_r²SCAN": [{"kick_eV": 7.952, "outcome": "F comes clear, but would fall back", "after_fs": 51, "steps_calculated": 39, "highest_rise_Å": 2.89, "kinetic_energy_along_the_normal_eV": 1.52, "binding_that_remains_eV": 1.59, "spare_eV": -0.13, "gained_by_changes_of_spin_state_eV": 0.03, "drift_of_the_total_energy_%_of_the_kick": 0.8}, {"kick_eV": 8.389, "outcome": "F leaves", "after_fs": 47, "steps_calculated": 37, "highest_rise_Å": 2.89, "kinetic_energy_along_the_normal_eV": 1.99, "binding_that_remains_eV": 1.55, "spare_eV": 0.38, "gained_by_changes_of_spin_state_eV": 0.02, "drift_of_the_total_energy_%_of_the_kick": 0.7}, {"kick_eV": 10.53, "outcome": "F leaves", "after_fs": 36, "steps_calculated": 34, "highest_rise_Å": 2.86, "kinetic_energy_along_the_normal_eV": 4.28, "binding_that_remains_eV": 1.56, "spare_eV": 2.66, "gained_by_changes_of_spin_state_eV": 0.02, "drift_of_the_total_energy_%_of_the_kick": 0.6}], "the_slowest_flight_that_left": {"about": "In r²SCAN, after the kick of 8.389 eV. The rise, the kinetic energy and the pull are along the normal, for the centre of mass of the kicked atoms with any ligands that hung on them, less any that have broken away. Their moment is that within the PAW spheres, which hold only part of it.", "columns": ["fs", "rise_Å", "kinetic_energy_eV", "the_cell's_potential_energy_eV", "pull_back_eV_per_Å", "moment_μB"], "rows": [[6.05, 0.54, 6.76, 1.61, 3.96, 0.0], [13.03, 1.07, 4.87, 3.37, 3.07, 0.0], [19.8, 1.51, 3.69, 4.48, 2.28, 0.0], [28.77, 2.02, 2.73, 5.47, 1.53, 0.0], [39.27, 2.54, 2.21, 6.0, 0.76, 0.34]], "hardest_pull_eV_per_Å": 3.97, "at_a_rise_of_Å": 0.45, "as_F_comes_clear": {"angle_from_the_normal_deg": 3, "kinetic_energy_of_its_sideways_motion_eV": 0.01, "kinetic_energy_of_the_slab_eV": 0.26, "largest_move_of_an_atom_of_the_slab_Å": 0.33}}, "least_energy_of_a_particle_that_could_give_the_kick": {"about": "By the kinematics of one elastic head-on collision, from the r²SCAN threshold. They hold only for one direct hit from behind the atom, as by an electron that has crossed a thin foil, and aren't thresholds for a plasma's ions.", "an_ion_eV": {"He": 14.0, "Ne": 8.07, "Ar": 9.23, "Kr": 13.4, "Xe": 18.3}, "an_electron_keV": 65.6}, "tests_of_the_method": {"The frozen removal energy in r²SCAN on a shifted 2×2 mesh": {"eV": 7.31, "difference_eV": 0.0, "difference_%": 0.0}}, "structure": {"about": "In Å, with atoms counted from 0.", "cell": [[12.576, 0.0, 0.0], [-6.288, 10.891, 0.0], [0.0, 0.0, 23.0]], "symbols": ["Al", "Al", "Al", "Al", "Al", "Al", "Al", "O", "O", "O", "O", "O", "O", "O", "O", "O", "O", "O", "O", "O", "O", "O", "O", "O", "O", "O", "O", "O", "Al", "Al", "Al", "Al", "Al", "Al", "Al", "Al", "Al", "Al", "Al", "Al", "Al", "Al", "O", "O", "O", "O", "O", "O", "O", "O", "O", "O", "O", "O", "O", "O", "O", "O", "O", "O", "O", "O", "O", "Al", "Al", "Al", "Al", "Al", "Al", "Al", "Al", "Al", "Al", "Al", "Al", "Al", "Al", "O", "O", "O", "O", "O", "O", "O", "O", "O", "O", "O", "O", "O", "O", "O", "O", "O", "O", "O", "O", "O", "Al", "Al", "Al", "Al", "Al", "Al", "Al", "Al", "Al", "Al", "Al", "Al", "Al", "Al", "O", "O", "O", "O", "O", "O", "O", "O", "O", "O", "O", "O", "O", "O", "O", "O", "O", "O", "O", "O", "O", "Al", "Al", "Al", "Al", "Al", "Al", "Al", "H", "F"], "positions": [[0.001, 0.0, 2.0], [-0.897, 4.668, 2.0], [-1.796, 9.335, 2.0], [3.594, 3.112, 2.0], [2.696, 7.78, 2.0], [8.085, 1.556, 2.0], [7.187, 6.224, 2.0], [-3.37, 9.925, 2.137], [2.019, 3.702, 2.137], [1.121, 8.369, 2.137], [6.511, 2.146, 2.137], [5.612, 6.814, 2.137], [11.002, 0.59, 2.137], [-2.472, 5.258, 2.137], [3.871, 1.453, 2.137], [2.972, 6.121, 2.137], [2.074, 10.788, 2.137], [7.464, 4.565, 2.137], [6.565, 9.233, 2.137], [-0.621, 3.009, 2.137], [-1.519, 7.677, 2.137], [1.299, 1.069, 2.137], [0.401, 5.737, 2.137], [-0.498, 10.404, 2.137], [4.892, 4.181, 2.137], [3.994, 8.848, 2.137], [9.383, 2.625, 2.137], [-4.091, 7.293, 2.137], [0.899, 2.594, 3.002], [0.001, 7.261, 3.002], [5.39, 1.038, 3.002], [4.492, 5.705, 3.002], [3.594, 10.373, 3.002], [8.984, 4.149, 3.002], [-4.49, 8.817, 3.002], [2.698, 0.52, 3.279], [1.798, 5.184, 3.281], [0.896, 9.855, 3.28], [6.287, 3.632, 3.281], [5.392, 8.294, 3.277], [10.78, 2.078, 3.28], [-2.694, 6.741, 3.279], [0.606, 4.043, 4.281], [-0.284, 8.711, 4.28], [5.104, 2.481, 4.274], [4.201, 7.163, 4.281], [9.591, 0.931, 4.287], [8.696, 5.605, 4.279], [-4.773, 10.271, 4.276], [-0.223, 1.614, 4.288], [-1.113, 6.285, 4.282], [4.282, 0.059, 4.28], [3.373, 4.734, 4.283], [2.484, 9.395, 4.285], [7.868, 3.177, 4.278], [6.975, 7.846, 4.275], [2.297, 2.115, 4.281], [1.399, 6.779, 4.279], [6.803, 0.556, 4.29], [5.891, 5.232, 4.277], [4.995, 9.899, 4.288], [10.383, 3.673, 4.28], [-3.085, 8.341, 4.28], [0.015, 0.002, 5.176], [-0.901, 4.667, 5.18], [-1.789, 9.335, 5.179], [3.596, 3.109, 5.175], [2.687, 7.765, 5.163], [8.084, 1.572, 5.184], [7.184, 6.227, 5.174], [0.897, 2.599, 5.59], [-0.007, 7.253, 5.588], [5.39, 1.037, 5.588], [4.489, 5.692, 5.614], [3.592, 10.371, 5.549], [8.976, 4.159, 5.587], [-4.472, 8.815, 5.574], [-0.619, 3.216, 6.482], [-1.514, 7.884, 6.479], [3.877, 1.651, 6.476], [2.99, 6.355, 6.494], [8.407, 0.079, 6.52], [7.462, 4.781, 6.469], [6.588, 9.451, 6.453], [1.1, 0.972, 6.48], [0.219, 5.641, 6.486], [-0.678, 10.305, 6.48], [4.704, 4.056, 6.442], [3.818, 8.755, 6.5], [9.19, 2.537, 6.471], [8.292, 7.206, 6.48], [-3.195, 9.815, 6.479], [2.188, 3.591, 6.475], [1.292, 8.255, 6.469], [6.689, 2.027, 6.48], [5.784, 6.722, 6.453], [11.143, 0.456, 6.518], [-2.302, 5.151, 6.477], [2.696, 0.523, 7.479], [1.821, 5.178, 7.504], [0.886, 9.844, 7.493], [6.26, 3.655, 7.479], [5.441, 8.305, 7.371], [10.768, 2.102, 7.493], [-2.71, 6.741, 7.478], [0.0, 0.0, 7.774], [-0.896, 4.677, 7.759], [-1.802, 9.332, 7.759], [3.594, 3.131, 7.751], [2.659, 7.755, 7.73], [8.066, 1.584, 7.772], [7.143, 6.209, 7.763], [2.469, 2.006, 8.615], [1.567, 6.671, 8.635], [6.958, 0.448, 8.622], [6.005, 5.124, 8.578], [5.14, 9.734, 8.589], [-2.03, 3.582, 8.626], [-2.923, 8.226, 8.626], [-4.774, 10.462, 8.624], [0.618, 4.251, 8.631], [-0.281, 8.911, 8.628], [5.105, 2.694, 8.626], [4.216, 7.297, 8.707], [9.595, 1.174, 8.619], [8.68, 5.817, 8.623], [-2.198, 10.856, 8.626], [3.22, 4.655, 8.594], [2.314, 9.276, 8.612], [7.669, 3.104, 8.625], [6.758, 7.757, 8.605], [-0.402, 1.525, 8.628], [-1.31, 6.194, 8.629], [0.898, 2.595, 8.795], [-0.01, 7.254, 8.802], [5.383, 1.039, 8.789], [4.505, 5.547, 9.312], [3.575, 10.404, 8.465], [8.97, 4.164, 8.803], [-4.499, 8.803, 8.777], [4.373, 7.88, 9.47], [4.509, 5.792, 10.958]], "held_atoms": [0, 1, 2, 3, 4, 5, 6, 7, 8, 9, 10, 11, 12, 13, 14, 15, 16, 17, 18, 19, 20, 21, 22, 23, 24, 25, 26, 27, 28, 29, 30, 31, 32, 33, 34], "kicked_atoms": [141], "direction_of_the_kick": [0, 0, 1], "moves_of_over_0.2_Å_by_the_end_of_the_trial_at_8.389_eV": {"O 123": [-0.06, -0.03, 0.32], "Al 136": [0.0, -0.01, 0.23], "F 141": [-0.01, -0.08, 2.89]}}, "notes_on_the_results": {"doubts": ["At 7.952 eV much binding remained where the trajectory stopped, 1.59 eV (20% of the kick). That usually means that the fragment still shares charge with the slab, which r²SCAN exaggerates. Any further loss to the slab is neglected.", "At 8.389 eV much binding remained where the trajectory stopped, 1.55 eV (19% of the kick). That usually means that the fragment still shares charge with the slab, which r²SCAN exaggerates. Any further loss to the slab is neglected."]}, "run_times": ["r²SCAN relaxation in VASP (142 atoms): 441 s on 32 vCPUs (AMD EPYC).", "single point in VASP (r²SCAN), 7 runs (141 to 142 atoms): 91 to 692 s each on 32 vCPUs (AMD EPYC, Intel Xeon).", "single points of a free atom or molecule in VASP, in several spin states (r²SCAN) (1 atoms): 45 s on 16 vCPUs (AMD EPYC).", "a leg of a r²SCAN trajectory in VASP, 3 runs (142 atoms): 2,573 to 3,535 s each on 32 vCPUs (AMD EPYC).", "single points in VASP (r²SCAN, r²SCAN+rVV10, PBEsol, RPBE), 2 runs (141 to 142 atoms): 227 to 444 s each on 32 vCPUs (AMD EPYC, Intel Xeon).", "single points of a free atom or molecule in VASP, in several spin states (r²SCAN, r²SCAN+rVV10, PBEsol, RPBE) (1 atoms): 59 s on 16 vCPUs (AMD EPYC).", "r²SCAN single point in VASP, with Bader's charges by critic2 (142 atoms): 162 s on 32 vCPUs (AMD EPYC).", "single points in VASP (r²SCAN, HSE06), 2 runs (141 to 142 atoms): 867 to 1,441 s each on 32 vCPUs (AMD EPYC).", "single points of a free atom or molecule in VASP, in several spin states (r²SCAN, HSE06) (1 atoms): 47 s on 16 vCPUs (AMD EPYC)."]}